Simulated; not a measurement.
{"formula": "SrLaGa3", "space_group": "Cmcm", "property": "surface energy and work function", "of": {"face": "(1 3 0)", "terminations": ["Ga, with Ga at 0.60 Å and Sr at 1.56 Å beneath it as cut", "La, with Ga at 0.87 Å beneath it as cut"]}, "method": {"name": "r²SCAN on a slab", "program": "dft", "known_error": "In our r²SCAN tests, work functions were 0.2 eV too low on average and up to 0.7 (37 faces of 16 crystals), and five elements' mean surface energies within 21% of measurement; compounds' are untested."}, "notes": ["The surface stress is rough: in our test on one face of a metal, it went from 0.8 to 1.9 N/m with the mesh and the thickness.", "The cut isn't flat, but goes round some atoms.", "The cut breaks 18.2 La–Ga (3.35 to 3.44 Å), 12.1 Sr–Ga (3.29 to 3.71 Å) and 3.0 Sr–Sr (4.11 Å) bonds per nm², for the two new faces together.", "The slab's two sides differ, so its energy and stress are their means, and any pair of numbers is in the order of the terminations.", "The slab is bare and stoichiometric. A learned potential (PET-OMat) chose its cut and starting positions, from which r²SCAN relaxed it, with its middle held. A reconstruction may have been missed, and no other thickness was tried."], "values": {"mean_surface_energy_J_per_m2": 1.13, "work_function_eV": [3.86, 2.99], "mean_tensile_surface_stress_averaged_over_directions_N_per_m": -0.2, "outer_atoms_move_out_from_slab_middle_A": [{"Ga": -0.33}, {"La": -0.28}]}, "structure": {"cell": {"a": 4.526, "b": 27.284, "c": 4.322}, "sites": [["Sr", "4c", 0, 0.201, 0.25], ["La", "4c", 0, 0.9323, 0.25], ["Ga", "4c", 0, 0.3371, 0.25], ["Ga", "4c", 0, 0.523, 0.25], ["Ga", "4c", 0, 0.6138, 0.25]], "relaxed_in": "r²SCAN", "starting_structure": "a calculated one from the Alexandria database", "slab": {"atoms": 30, "thickness_A": 12.2, "surface_cell": {"a": 4.32, "b": 15.24, "gamma": 90.0}}}, "ground_state": {"method": "r²SCAN", "program": "dft", "energy_above_hull_meV_per_atom": 11, "magnetic_order": "none"}, "notes_on_the_results": {"notes": ["Another cut of this face gives 1.02 J/m², as the mean of its two sides.", "Another cut of this face gives 1.13 J/m²."]}, "run_times": {"this_property": ["The learned potential PET-OMat, first guess at the structure, which DFT may not use (10 atoms): 8 s on 4 vCPUs (AMD EPYC).", "The learned potential PET-OMat, screening and relaxations of candidate slabs, 3 runs (at most 112 atoms): from 59 s (1 face) to 3.1 min (14 faces) on 16 vCPUs, summing to 5.5 min.", "r²SCAN relaxation in a fixed cell (10 atoms, 72 k-points, cell with vacuum, 4 steps): 32 s on 4 vCPUs (AMD EPYC).", "r²SCAN single point, 2 runs (10 atoms): 34 s (156 k-points, cell with vacuum) and 93 s (780 k-points) on 4 vCPUs (Intel Xeon).", "r²SCAN relaxation in a fixed cell, 4 runs (30 atoms, 27 k-points, cell with vacuum): from 57 s (6 steps) to 2.3 min (9 steps) on 16 vCPUs, summing to 5.5 min.", "r²SCAN single point, 6 runs: from 26 s (10 atoms, 780 k-points) to 2.2 min (30 atoms, 52 k-points, cell with vacuum) on 16 vCPUs, summing to 6.2 min.", "Together these used 4.8 vCPU-hours.", "These runs were for 5 cuts of its faces together."]}}